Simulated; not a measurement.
{"formula": "ScMn6Sn4Ge2", "space_group": "P6/mmm", "property": "Mössbauer parameters", "of": {"nucleus": "119Sn"}, "method": {"name": "r²SCAN", "program": "dft", "known_error": "In our tests its isomer shifts missed 27 measured ones by 0.12 mm/s on average, and its splittings were typically a quarter off, and too large for tin(II)."}, "notes": ["The parameters are for atoms at rest. Velocities are for the γ ray of 23.87 keV. The splitting has the sign of eQVzz, for the excited level's tabulated quadrupole moment Q of −132 mb (Stone, IAEA, INDC(NDS)-0833, 2021). A site's number counts its element's sites in the structure's order.", "The hyperfine field rests on the calculated magnetic order, leaves out its orbital and dipolar parts, and isn't given as a value. At Sb in Pd₂MnSb it was 15% too large (Phys. Rev. C 13, OSTI 7362589).", "The isomer shift is against CaSnO₃ or SnO₂, from the density at the nucleus by a straight line that is fitted to the measured shifts of 27 sites. How well it ranks similar crystals hasn't been tested.", "Spin–orbit coupling is left out, which can move the gradients at and beside Sn. In our tests it moved some heavy elements' by next to nothing, and Bi's in Bi₂Se₃ by over half.", "The gradients are those of the magnetic state, whose order, uneven filling of the orbitals or slight distortion can give a site a gradient or an asymmetry that the structure's symmetry forbids.", "Where the asymmetry is near 1, the signs and Vzz's axis say little.", "A range runs over a site's atoms, which the magnetic state makes differ.", "The remaining notes are on the crystal's structure and ground state.", "r²SCAN puts grey tin, the reference for Sn, about 0.1 eV per atom too far below white tin, the metal (against the real difference in Mehl et al., arXiv:2010.07168). So a metal's formation energy can be about 0.1 eV too high for each Sn atom, as our fit to measured intermetallics also finds, with a wide scatter. That changes its energy above the hull only where elemental Sn is a competing phase.", "r²SCAN can give a metal moments that are too large, or that the real one lacks, and can choose the wrong order.", "r²SCAN's large moments on Mn made several metals' volumes over 5% too large in our tests."], "caution": "The crystal's structure or ground state is in some doubt; see the notes after the results.", "structure": {"cell": {"a": 5.474, "c": 8.677}, "sites": [["Sc", "1a", 0, 0, 0], ["Mn", "6i", 0.5, 0, 0.2296], ["Sn", "2d", "1/3", "2/3", 0.5], ["Sn", "2e", 0, 0, 0.3315], ["Ge", "2c", "1/3", "2/3", 0]], "relaxed_in": "r²SCAN", "starting_structure": "a calculated one from the Materials Project"}, "values": {"sites": {"Sn1": {"isomer_shift_mm_per_s": {"from": 1.99, "to": 2.01}, "quadrupole_splitting_mm_per_s": {"from": 1.55, "to": 1.6}, "Vzz_1e21_V_per_m2": {"from": -19.1, "to": -18.3}, "asymmetry": {"from": 0.25, "to": 0.32}, "Vzz_axis": "along c", "contact_hyperfine_field_T": null}, "Sn2": {"isomer_shift_mm_per_s": 1.87, "quadrupole_splitting_mm_per_s": -0.4, "Vzz_1e21_V_per_m2": 4.26, "asymmetry": 0.96, "Vzz_axis": "at 33° to its shortest bond (to Mn)", "contact_hyperfine_field_T": null}}, "mean_isomer_shift_mm_per_s": 1.94}, "ground_state": {"method": "r²SCAN", "program": "dft", "energy_above_hull_meV_per_atom": 13, "magnetic_order": "antiferromagnetic"}, "notes_on_the_results": {"notes": ["At Sn1 the calculation gives a contact hyperfine field of size 10.3 to 11.6 T.", "At Sn2 the calculation gives a contact hyperfine field of size 3.2 T.", "By Löwdin's projections, Sn1's valence shell holds 1.53 s and 2.94 p electrons, of which the p orbital along the axis of Vzz holds 1.20 electrons, and the two across it 0.87 each on average; Sn2's valence shell holds 1.49 s and 3.06 p electrons, of which the p orbital along the axis of Vzz holds 1.01 electrons, and the two across it 1.03 each on average. These counts move charge from anions to cations, so they compare only between sites with like neighbours, and to about 0.03 electron. In our tests such counts followed large changes of a gradient, but not always those of about 10%. In a few test crystals an s electron was worth about +3.6 mm/s of shift, and a p electron −0.4.", "The remaining notes are on the crystal's structure and ground state.", "In its magnetic order, a distortion strains the crystal by up to 0.4% and shifts atoms by up to 0.05 Å, which is averaged out in the structure that is given."]}, "run_times": {"this_property": ["r²SCAN single point with electric field gradients, 2 runs (26 atoms, spin-polarised): 2.8 min (128 k-points) and 4.1 min (224 k-points) on 16 vCPUs (AMD EPYC).", "r²SCAN single point (26 atoms, 300 k-points, spin-polarised): 7.4 min on 16 vCPUs (AMD EPYC).", "Together these used 3.8 vCPU-hours."]}}